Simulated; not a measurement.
{"formula": "PbErInCl6", "space_group": "P-31c", "property": "Bader charges", "method": {"name": "r²SCAN+rVV10, with Bader's analysis of the density", "program": "our DFT code", "known_error": "In our tests on ten compounds of lanthanides with 4f in the core, our DFT code's charge on the lanthanide was 0.03 to 0.08 e higher than VASP's, and no other element's differed by more."}, "notes": ["A Bader charge is not an oxidation state: in a salt it's usually smaller, and in an alloy it also counts how the atoms share the space.", "Our own script averages the atoms' charges, and gives any maximum of the density on a bond between two like atoms of a non-metal or metalloid to those atoms.", "The values leave out spin–orbit coupling.", "The remaining notes are on the crystal's structure and ground state.", "Er is calculated as trivalent, with its 4f electrons held in the core, so their moment and levels are left out. Its PAW file is pslibrary's, regenerated with an added f projector that was set by agreement with VASP.", "The gap in r²SCAN+rVV10 is usually too narrow, but the 4f levels that are left out, above all Pr's and Tb's, can really lie inside a wide gap, and make the real one narrower still.", "With spin–orbit coupling a gap in r²SCAN+rVV10 is usually too narrow, so it needn't be nearer the real one than the gap without.", "The ground state's values with spin–orbit coupling are our DFT code's without it, plus the changes that VASP finds in r²SCAN, since our DFT code can't add it with our PAW files that hold 4f electrons in the core."], "caution": "The crystal's structure or ground state is in some doubt; see the notes after the results.", "values": {"mean_charges_e": {"Pb": 1.35, "Er": 2.12, "In": 0.85, "Cl": -0.72}, "mean_basin_volumes_Å3": {"Pb": 24.6, "Er": 14.3, "In": 31.6, "Cl": 34.7}}, "structure": {"cell": {"a": 7.247, "c": 12.549}, "sites": [["Pb", "2c", "1/3", "2/3", 0.25], ["Er", "2d", "2/3", "1/3", 0.25], ["In", "2b", 0, 0, 0], ["Cl", "12i", 0.0285, 0.3831, 0.6301]], "relaxed_in": "r²SCAN+rVV10", "starting_structure": "a calculated one from the Alexandria database"}, "ground_state": {"method": "r²SCAN+rVV10", "program": "our DFT code", "energy_above_hull_meV_per_atom": 51, "magnetic_order_without_4f_moments": "none"}, "notes_on_the_results": {"notes": ["The basins leave out 2% of the cell, where the density is under 0.001 electrons per bohr³.", "The remaining notes are on the crystal's structure and ground state.", "The ground state's band edges weren't searched for again with spin–orbit coupling, so its gap with that may be too wide."]}, "run_times": {"this_property": ["Our DFT code, r²SCAN+rVV10 single point with Bader charges (18 atoms, 75 k-points): 14 s on 16 vCPUs (Intel Xeon)."]}}